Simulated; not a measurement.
{"material": "amorphous SiO₂/largely crystalline HfO₂ with an oxide layer of 50% In and 50% Nd", "family": "dipole layers between amorphous silica and largely crystalline hafnia", "design": {"dopant": "Nd", "codopant": "In", "share": 50}, "added_cations_1e14_per_cm2": {"In": 3.63, "Nd": 3.63}, "method": "Learned potentials made this structure. NEP89 quenched the two films, and PET-MAD relaxed them, and then, with every mass set to 25 u, melted the middle of the stack at 5000 K, held it at 3200 K for 4.5 ps, cooled it to 1400 K in 9 ps and then to 100 K, and relaxed it. r²SCAN in our DFT code at 500 eV (PAW, Γ point, dipole correction) then relaxed it for up to 12 steps, towards 0.12 eV/Å. Atoms tagged 0 stayed where the potentials put them, and those tagged 2 moved as one body. The undoped stacks' and crystalline oxides' values were calculated beforehand in our DFT code, with the same PAW files. A threshold shift is the vacuum step of a blank, which is the same stack with a layer of HfO₂, less this stack's. The learned potential is poor for open 4f shells, so it melted La in place of Nd, and only the DFT relaxation tells the two apart. There Nd is trivalent, with its 4f electrons held in the core, so their levels are left out of the gap.", "check_against_measurements": "This method missed its check: for six elements, differences between mean shifts were 0.32 V off, where 0.25 was allowed and predicting no change gives 0.44. That supports a large change's direction, and not its size. The other quantities are unchecked. No measured shift was compared for In. No measured shift was compared for Nd.", "limits": "There is no silicon channel, gate metal or fixed charge, and the layer was put at the interface by hand. The potentials have no explicit long-range electrostatics. PET-MAD's energies favour large dipoles more than r²SCAN's do, so it probably exaggerates differences between layers. The slab's free faces can set its gap. The melt's height is fixed by an assumed volume for each oxide, which the added thickness mostly repeats.", "note": "This is one small glass. Its step scatters from glass to glass by 0.6 to 1.2 V, depending on the layer, so only the mean of many is a prediction. A state's shares are as our DFT code divides it among the atoms, and another division would give other shares.", "caution": "Some of these results are doubtful; see the notes after them.", "zero_of_the_shifts": "The blank only adds HfO₂ to HfO₂, which should shift nothing, yet its vacuum step lies 0.26 ± 0.05 V from that of the stack with no layer, for an unknown cause. So the zero of these shifts is unsure by about that much, and those from the blank were mostly more negative than the measured ones.", "threshold_shift_of_all_cells_V": {"mean": -0.443, "standard_error": 0.072, "cells": 127, "mean_from_the_stack_with_no_layer": -0.181}, "r2SCAN": {"vacuum_step_hafnia_less_silica_eV": 0.003, "slab_gap_eV": 2.689, "highest_filled_state_shares": {"O": 0.96, "Si": 0.0, "Hf": 0.04, "In": 0.0, "Nd": 0.0}, "lowest_empty_state_shares": {"O": 0.58, "Si": 0.04, "Hf": 0.01, "In": 0.35, "Nd": 0.02}, "threshold_shift_V": -1.693, "largest_force_left_eV_per_angstrom": 0.083, "dopants": {"In": {"effective_coordination_number": 4.53, "oxygen_bond_angstrom": 2.127, "share_of_its_oxygens_on_Si": 0.44, "share_of_its_oxygens_on_Hf": 0.31}, "Nd": {"effective_coordination_number": 5.66, "oxygen_bond_angstrom": 2.413, "share_of_its_oxygens_on_Si": 0.37, "share_of_its_oxygens_on_Hf": 0.58}}, "Si_O_Si_bridges": 41, "oxygens_on_one_Si": 14, "O_O_bonds": 0}, "structure_from_the_learned_potentials": {"cell_angstrom": [10.5, 10.5, 29.0], "elements": "O O O O O O O O O Si O O Si Si O Si Si Si O O O O O O O Si O O O O O Si O O O O O O O O O O Si Si Si O Si O O O Si O O O Si Si O O Si Si Si O Si O Si Si O O Si O Si Si O Hf O O O O O O O Hf Hf O O O Hf Hf O Hf O O O Hf Hf O Hf O O O Hf O O O O O O Hf O O O O Hf O O Hf O Hf Hf O O O O Hf O Hf O O O O O Hf O Hf Hf O Hf Hf O Hf O Hf O O O O O In In In O O O In Nd O Nd O Nd O O O O Nd", "tags": "10010001001010111010110111011000110111100011001000000010111011111011000022212112122111212112221111111212121121222111112212211211122222122122212211111111111111111111", "positions_angstrom": [[2.092, 1.673, 10.41], [7.977, 2.748, 6.735], [0.426, 9.484, 7.317], [4.471, 7.861, 13.702], [2.584, 2.646, 5.607], [4.185, 0.449, 6.068], [9.515, 9.741, 5.13], [1.618, 5.815, 9.77], [2.039, 4.202, 7.633], [7.746, 1.691, 7.93], [0.848, 9.312, 14.427], [6.371, 1.012, 7.473], [2.696, 0.73, 9.241], [0.568, 9.525, 5.69], [7.007, 4.121, 11.77], [5.29, 5.048, 9.492], [1.475, 6.38, 11.306], [9.56, 9.828, 8.105], [6.685, 10.264, 9.998], [1.297, 8.131, 5.193], [8.341, 5.932, 10.168], [4.325, 0.763, 9.403], [8.597, 4.931, 5.493], [0.7, 2.204, 15.999], [7.462, 2.238, 9.423], [1.835, 0.986, 11.889], [0.085, 3.268, 6.105], [7.56, 6.513, 12.751], [5.783, 6.086, 10.674], [8.351, 9.051, 7.349], [9.152, 0.88, 7.935], [5.559, 10.349, 6.726], [0.135, 7.014, 11.892], [1.98, 5.22, 12.346], [2.138, 6.81, 7.369], [2.901, 10.241, 12.101], [9.591, 9.626, 9.73], [6.052, 1.82, 11.656], [0.376, 0.309, 11.768], [9.245, 4.48, 8.077], [2.243, 1.184, 7.759], [7.773, 6.522, 7.444], [1.259, 3.659, 16.498], [3.06, 9.045, 10.991], [9.147, 3.828, 6.569], [1.614, 5.299, 5.31], [5.461, 3.379, 11.692], [8.038, 7.598, 5.107], [1.598, 0.23, 5.357], [6.657, 4.666, 8.704], [1.607, 3.85, 6.115], [4.051, 5.562, 8.627], [10.165, 6.702, 6.473], [6.602, 9.758, 5.586], [7.09, 1.192, 10.578], [1.216, 6.734, 6.034], [1.912, 2.05, 13.058], [4.608, 8.869, 10.546], [5.198, 9.884, 9.46], [2.69, 1.112, 6.19], [7.241, 5.791, 11.384], [8.957, 9.14, 12.345], [9.508, 10.153, 11.277], [2.301, 9.674, 9.654], [3.302, 7.863, 17.673], [8.066, 5.465, 8.625], [4.788, 3.707, 10.272], [8.467, 1.014, 11.445], [8.619, 6.443, 6.071], [5.19, 9.317, 7.958], [2.451, 5.576, 8.381], [8.099, 9.102, 5.737], [5.582, 3.909, 22.075], [4.112, 7.409, 23.463], [2.817, 2.162, 23.838], [1.437, 0.137, 17.822], [5.259, 9.159, 23.888], [10.37, 4.481, 16.751], [9.603, 5.921, 20.027], [8.112, 3.91, 21.885], [4.638, 3.785, 19.307], [6.699, 5.659, 22.366], [1.448, 2.162, 22.363], [2.06, 6.966, 18.103], [7.052, 5.724, 20.044], [9.36, 9.168, 19.86], [1.449, 9.161, 22.36], [1.164, 0.229, 15.882], [0.01, 2.159, 23.889], [2.457, 0.213, 19.517], [9.553, 3.416, 13.929], [2.818, 9.164, 23.835], [2.816, 5.665, 23.836], [4.112, 0.409, 23.465], [8.62, 4.118, 19.905], [4.547, 0.752, 19.2], [5.815, 2.213, 18.741], [9.579, 2.285, 19.648], [1.925, 2.123, 20.171], [7.709, 5.712, 15.906], [7.746, 9.501, 16.292], [2.862, 7.411, 21.878], [3.517, 9.178, 18.616], [5.257, 5.658, 23.888], [4.83, 7.368, 17.966], [8.066, 5.662, 23.842], [7.056, 2.184, 20.324], [5.578, 9.398, 18.558], [0.332, 3.912, 22.076], [6.706, 9.068, 20.231], [0.333, 7.411, 22.075], [0.01, 9.161, 23.888], [9.363, 7.41, 23.468], [7.361, 0.588, 18.267], [7.685, 3.75, 18.198], [9.547, 6.341, 16.261], [4.918, 5.534, 15.346], [10.093, 8.055, 13.63], [4.111, 3.908, 23.466], [8.112, 0.411, 21.883], [0.322, 6.393, 14.679], [8.068, 2.162, 23.843], [8.114, 7.41, 21.884], [2.708, 3.897, 19.707], [9.296, 0.295, 16.069], [6.7, 2.161, 22.368], [1.484, 9.085, 20.24], [5.595, 2.936, 16.906], [9.804, 7.282, 18.019], [2.862, 0.411, 21.879], [5.584, 0.411, 22.076], [9.365, 0.409, 23.467], [0.333, 0.411, 22.072], [1.447, 5.662, 22.362], [0.709, 7.26, 19.544], [5.259, 2.16, 23.893], [6.7, 9.16, 22.365], [8.6, 0.584, 19.871], [5.586, 7.41, 22.075], [9.362, 3.91, 23.47], [8.068, 9.163, 23.841], [8.152, 7.542, 19.653], [2.86, 3.911, 21.881], [0.009, 5.661, 23.89], [2.226, 3.674, 17.768], [8.948, 8.089, 15.333], [3.095, 8.236, 16.122], [7.998, 2.566, 13.03], [4.505, 9.471, 15.032], [0.96, 3.827, 13.443], [7.303, 8.225, 17.853], [6.929, 2.12, 14.649], [2.57, 7.603, 11.465], [6.312, 6.852, 14.375], [5.951, 5.329, 17.516], [4.635, 3.655, 12.981], [4.423, 2.654, 15.032], [3.131, 0.564, 15.308], [8.626, 2.561, 16.3], [1.674, 5.567, 20.24], [2.156, 4.151, 15.195], [5.684, 10.126, 16.709], [6.612, 8.906, 14.763], [2.904, 6.46, 14.426]]}, "structure_after_r2SCAN": {"cell_angstrom": [10.5, 10.5, 29.0], "elements": "O O O O O O O O O Si O O Si Si O Si Si Si O O O O O O O Si O O O O O Si O O O O O O O O O O Si Si Si O Si O O O Si O O O Si Si O O Si Si Si O Si O Si Si O O Si O Si Si O Hf O O O O O O O Hf Hf O O O Hf Hf O Hf O O O Hf Hf O Hf O O O Hf O O O O O O Hf O O O O Hf O O Hf O Hf Hf O O O O Hf O Hf O O O O O Hf O Hf Hf O Hf Hf O Hf O Hf O O O O O In In In O O O In Nd O Nd O Nd O O O O Nd", "tags": "10010001001010111010110111011000110111100011001000000010111011111011000022212112122111212112221111111212121121222111112212211211122222122122212211111111111111111111", "positions_angstrom": [[2.093, 1.701, 10.376], [7.977, 2.748, 6.735], [0.426, 9.484, 7.317], [4.652, 7.378, 13.722], [2.584, 2.646, 5.607], [4.185, 0.449, 6.068], [9.515, 9.741, 5.13], [1.656, 5.731, 9.778], [2.039, 4.202, 7.633], [7.746, 1.691, 7.93], [1.027, 8.81, 14.345], [6.371, 1.012, 7.473], [2.685, 0.731, 9.238], [0.568, 9.525, 5.69], [7.068, 4.016, 11.681], [5.288, 5.033, 9.506], [1.542, 6.233, 11.333], [9.56, 9.828, 8.105], [6.65, 10.16, 10.001], [1.297, 8.131, 5.193], [8.355, 5.93, 10.152], [4.31, 0.722, 9.416], [8.597, 4.931, 5.493], [0.921, 1.68, 15.94], [7.486, 2.155, 9.454], [1.856, 1.03, 11.867], [0.085, 3.268, 6.105], [7.694, 6.304, 12.785], [5.814, 6.026, 10.713], [8.351, 9.051, 7.349], [9.152, 0.88, 7.935], [5.559, 10.349, 6.726], [0.087, 6.539, 11.899], [2.229, 5.166, 12.362], [2.138, 6.81, 7.369], [2.887, 10.246, 12.034], [9.621, 9.6, 9.721], [6.048, 1.732, 11.62], [0.378, 0.39, 11.754], [9.245, 4.48, 8.077], [2.243, 1.184, 7.759], [7.773, 6.522, 7.444], [1.44, 3.144, 16.454], [2.96, 9.034, 10.942], [9.147, 3.828, 6.569], [1.614, 5.299, 5.31], [5.499, 3.301, 11.645], [8.038, 7.598, 5.107], [1.598, 0.23, 5.357], [6.657, 4.666, 8.704], [1.607, 3.85, 6.115], [4.051, 5.562, 8.627], [10.165, 6.702, 6.473], [6.602, 9.758, 5.586], [7.102, 1.073, 10.583], [1.216, 6.734, 6.034], [2.011, 2.094, 13.018], [4.503, 8.78, 10.495], [5.155, 9.827, 9.475], [2.69, 1.112, 6.19], [7.289, 5.701, 11.383], [9.226, 8.952, 12.329], [9.583, 10.083, 11.295], [2.238, 9.685, 9.6], [3.503, 7.28, 17.595], [8.066, 5.465, 8.625], [4.802, 3.668, 10.245], [8.435, 0.832, 11.485], [8.619, 6.443, 6.071], [5.19, 9.317, 7.958], [2.451, 5.576, 8.381], [8.099, 9.102, 5.737], [5.808, 3.227, 21.963], [4.338, 6.728, 23.35], [3.043, 1.481, 23.725], [1.778, -0.462, 17.697], [5.485, 8.477, 23.776], [10.517, 3.927, 16.673], [9.813, 5.216, 19.91], [8.338, 3.229, 21.773], [4.884, 3.127, 19.24], [6.925, 4.977, 22.253], [1.674, 1.48, 22.25], [2.256, 6.346, 17.942], [7.258, 5.057, 19.838], [9.544, 8.542, 19.752], [1.675, 8.479, 22.248], [1.457, -0.275, 15.788], [0.236, 1.477, 23.777], [2.706, -0.444, 19.46], [9.673, 3.084, 13.932], [3.044, 8.482, 23.722], [3.042, 4.984, 23.724], [4.338, -0.273, 23.353], [8.777, 3.437, 19.761], [4.757, 0.1, 19.135], [6.017, 1.53, 18.557], [9.785, 1.642, 19.501], [2.15, 1.457, 20.074], [7.825, 5.2, 15.89], [7.934, 9.022, 16.291], [3.088, 6.729, 21.765], [3.758, 8.455, 18.688], [5.483, 4.977, 23.775], [5.036, 6.737, 17.745], [8.292, 4.98, 23.729], [7.255, 1.528, 20.189], [5.788, 8.73, 18.499], [0.558, 3.23, 21.963], [6.904, 8.374, 20.143], [0.559, 6.73, 21.962], [0.236, 8.479, 23.776], [9.589, 6.729, 23.355], [7.567, -0.099, 18.168], [7.826, 3.015, 18.021], [9.68, 5.792, 16.183], [5.024, 5.0, 15.377], [10.155, 7.668, 13.581], [4.337, 3.227, 23.353], [8.338, -0.271, 21.771], [0.458, 5.844, 14.555], [8.294, 1.481, 23.73], [8.34, 6.728, 21.771], [2.961, 3.224, 19.635], [9.465, -0.184, 15.992], [6.926, 1.479, 22.255], [1.673, 8.416, 20.125], [5.535, 2.396, 16.839], [10.001, 6.634, 17.951], [3.088, -0.27, 21.767], [5.81, -0.271, 21.963], [9.591, -0.272, 23.354], [0.559, -0.271, 21.959], [1.673, 4.981, 22.249], [0.945, 6.569, 19.453], [5.485, 1.478, 23.78], [6.926, 8.479, 22.253], [8.808, -0.049, 19.77], [5.812, 6.728, 21.962], [9.588, 3.228, 23.357], [8.294, 8.482, 23.728], [8.381, 6.896, 19.538], [3.086, 3.229, 21.769], [0.235, 4.979, 23.778], [2.393, 3.115, 17.725], [9.151, 7.584, 15.34], [3.236, 7.851, 16.099], [8.007, 2.518, 13.013], [4.716, 9.046, 14.989], [0.989, 3.869, 13.479], [7.515, 7.636, 17.758], [7.022, 1.885, 14.614], [2.361, 7.652, 11.434], [6.446, 6.385, 14.486], [6.093, 4.632, 17.494], [4.746, 3.578, 12.971], [4.505, 2.366, 14.899], [3.353, 0.17, 15.131], [8.915, 2.05, 16.131], [1.93, 4.909, 20.124], [2.319, 3.768, 15.208], [5.838, 9.595, 16.692], [6.827, 8.468, 14.724], [3.093, 6.032, 14.527]]}, "notes_on_the_results": {"known_limit": "Where our DFT code holds a lanthanide's 4f shell in the core, it uses pslibrary's PAW files with an added f projector. That projector was set by agreement with VASP, so a repeat in VASP isn't wholly independent. "}, "run_times": ["melt and quench of 2 cells with the learned potential PET-MAD, 64 runs (164 atoms): 2,757 to 4,960 s each on 4 vCPUs (AMD EPYC, Intel Xeon).", "r²SCAN relaxation in our DFT code, 127 runs (164 atoms): 118 to 1,465 s each on 16 vCPUs (AMD EPYC, Intel Xeon).", "HSE06 single point in our DFT code, 4 runs (164 atoms): 840 to 1,235 s each on 16 vCPUs (Intel Xeon)."]}